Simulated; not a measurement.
{"series": "A free film of rock salt (Fm-3m) MgO with (110) faces, 10 layers of cations thick, in a 2×2 cell, at its crystal's own lattice, with n × (O replaced by 2 F) on each face of the cell", "what_changes": "the number n", "about": "These values are gathered from the members' own records, and the series may have further members that aren't given here. A pair of members is compared in the methods that have both. The methods disagree on it if two put it in opposite orders, each by more than any stated margin, and it's otherwise too close to tell if one is within that margin. Signs are counted likewise. A percentage is null where the mean size is within the margin. Agreement between methods doesn't show that they're right.", "quantities": [{"quantity": "the mean surface energy of its two faces, against free HF and H2O at 0 K, in J/m²", "methods_and_checks": ["Single points, in VASP unless another code is named, on r²SCAN+rVV10 structures that the learned potential PET-MAD searched, at 0 K with static nuclei. One-shot HSE06 is HSE06's energy and levels on r²SCAN+rVV10's orbitals, without self-consistency. It hasn't been checked against measurements. A search with twice the effort, from another seed, found a lower form, by over 0.02 J/m², in 3 of 34 films with an ending or moved ions that keep their phase. The largest gain was 0.09 J/m², or 8% of their mean surface energy. The records give the forms so found, but a film with no such start may have missed as much."], "members": [{"member": "n = 1", "r²SCAN+rVV10": 1.497, "r²SCAN": 1.322, "PBEsol": 1.281, "LDA": 1.378, "one-shot HSE06": 1.249}, {"member": "n = 2", "r²SCAN+rVV10": 0.225, "r²SCAN": 0.063, "PBEsol": 0.135, "LDA": 0.152, "one-shot HSE06": 0.043}], "agreement": {"margin": 0.02, "all methods": {"on_each_member's_sign": {"agree": 2, "disagree": 0}, "on_each_pair's_order": {"agree": 1, "disagree": 0}}, "r²SCAN against r²SCAN+rVV10": {"on_each_member's_sign": {"agree": 2, "disagree": 0}, "on_each_pair's_order": {"agree": 1, "disagree": 0}, "mean_difference": -0.169, "mean_absolute_difference_as_percent_of_the_mean_size": 19.6, "mean_absolute_difference_in_changes_between_members_as_percent_of_their_mean_size": 1.0}, "PBEsol against r²SCAN+rVV10": {"on_each_member's_sign": {"agree": 2, "disagree": 0}, "on_each_pair's_order": {"agree": 1, "disagree": 0}, "mean_difference": -0.153, "mean_absolute_difference_as_percent_of_the_mean_size": 17.8, "mean_absolute_difference_in_changes_between_members_as_percent_of_their_mean_size": 9.9}, "LDA against r²SCAN+rVV10": {"on_each_member's_sign": {"agree": 2, "disagree": 0}, "on_each_pair's_order": {"agree": 1, "disagree": 0}, "mean_difference": -0.096, "mean_absolute_difference_as_percent_of_the_mean_size": 11.1, "mean_absolute_difference_in_changes_between_members_as_percent_of_their_mean_size": 3.6}, "one-shot HSE06 against r²SCAN+rVV10": {"on_each_member's_sign": {"agree": 2, "disagree": 0}, "on_each_pair's_order": {"agree": 1, "disagree": 0}, "mean_difference": -0.215, "mean_absolute_difference_as_percent_of_the_mean_size": 25.0, "mean_absolute_difference_in_changes_between_members_as_percent_of_their_mean_size": 5.2}}}, {"quantity": "the film's energy over the compound's usual crystal, against free HF and H2O at 0 K, in meV per cation", "methods_and_checks": ["Single points, in VASP unless another code is named, on r²SCAN+rVV10 structures that the learned potential PET-MAD searched, at 0 K with static nuclei. One-shot HSE06 is HSE06's energy and levels on r²SCAN+rVV10's orbitals, without self-consistency. It hasn't been checked against measurements. A search with twice the effort, from another seed, found a lower form, by over 0.02 J/m², in 3 of 34 films with an ending or moved ions that keep their phase. The largest gain was 0.09 J/m², or 8% of their mean surface energy. The records give the forms so found, but a film with no such start may have missed as much."], "members": [{"member": "n = 1", "r²SCAN+rVV10": 231.7, "r²SCAN": 204.5, "PBEsol": 198.2, "LDA": 213.3, "one-shot HSE06": 193.3}, {"member": "n = 2", "r²SCAN+rVV10": 34.7, "r²SCAN": 9.8, "PBEsol": 21.0, "LDA": 23.5, "one-shot HSE06": 6.6}], "agreement": {"margin": 3.0, "all methods": {"on_each_member's_sign": {"agree": 2, "disagree": 0}, "on_each_pair's_order": {"agree": 1, "disagree": 0}}, "r²SCAN against r²SCAN+rVV10": {"on_each_member's_sign": {"agree": 2, "disagree": 0}, "on_each_pair's_order": {"agree": 1, "disagree": 0}, "mean_difference": -26.0, "mean_absolute_difference_as_percent_of_the_mean_size": 19.6, "mean_absolute_difference_in_changes_between_members_as_percent_of_their_mean_size": 1.2}, "PBEsol against r²SCAN+rVV10": {"on_each_member's_sign": {"agree": 2, "disagree": 0}, "on_each_pair's_order": {"agree": 1, "disagree": 0}, "mean_difference": -23.6, "mean_absolute_difference_as_percent_of_the_mean_size": 17.7, "mean_absolute_difference_in_changes_between_members_as_percent_of_their_mean_size": 10.1}, "LDA against r²SCAN+rVV10": {"on_each_member's_sign": {"agree": 2, "disagree": 0}, "on_each_pair's_order": {"agree": 1, "disagree": 0}, "mean_difference": -14.8, "mean_absolute_difference_as_percent_of_the_mean_size": 11.1, "mean_absolute_difference_in_changes_between_members_as_percent_of_their_mean_size": 3.7}, "one-shot HSE06 against r²SCAN+rVV10": {"on_each_member's_sign": {"agree": 2, "disagree": 0}, "on_each_pair's_order": {"agree": 1, "disagree": 0}, "mean_difference": -33.2, "mean_absolute_difference_as_percent_of_the_mean_size": 25.0, "mean_absolute_difference_in_changes_between_members_as_percent_of_their_mean_size": 5.2}}}, {"quantity": "the film's gap, in eV", "methods_and_checks": ["Single points, in VASP unless another code is named, on r²SCAN+rVV10 structures that the learned potential PET-MAD searched, at 0 K with static nuclei. One-shot HSE06 is HSE06's energy and levels on r²SCAN+rVV10's orbitals, without self-consistency. The crystals' ionisation energies in HSE06, one-shot or self-consistent, against 9 from photoemission on oxides and GaN: 7% off on average (our mark is 10%), and 3 are too large in size; the changes between them are 71% off (mark 50%), and 24 of 27 go the right way. This missed our marks. A search with twice the effort, from another seed, found a lower form, by over 0.02 J/m², in 3 of 34 films with an ending or moved ions that keep their phase. The largest gain was 0.09 J/m², or 8% of their mean surface energy. The records give the forms so found, but a film with no such start may have missed as much. One-shot gaps are wider than self-consistent ones by 10% in TiO2, 32% in CeO2, and within 5% of them in our other compounds that had both."], "members": [{"member": "n = 1", "r²SCAN+rVV10": 3.21, "one-shot HSE06": 4.18}, {"member": "n = 2", "r²SCAN+rVV10": 4.53, "one-shot HSE06": 5.54}], "agreement": {"margin": 0.05, "one-shot HSE06 against r²SCAN+rVV10": {"on_each_member's_sign": {"agree": 2, "disagree": 0}, "on_each_pair's_order": {"agree": 1, "disagree": 0}, "mean_difference": 0.99, "mean_absolute_difference_as_percent_of_the_mean_size": 25.6, "mean_absolute_difference_in_changes_between_members_as_percent_of_their_mean_size": 3.0}}}, {"quantity": "the crystal's ionisation energy through the film's faces, as their mean, in eV", "methods_and_checks": ["Single points, in VASP unless another code is named, on r²SCAN+rVV10 structures that the learned potential PET-MAD searched, at 0 K with static nuclei. One-shot HSE06 is HSE06's energy and levels on r²SCAN+rVV10's orbitals, without self-consistency. The crystals' ionisation energies in HSE06, one-shot or self-consistent, against 9 from photoemission on oxides and GaN: 7% off on average (our mark is 10%), and 3 are too large in size; the changes between them are 71% off (mark 50%), and 24 of 27 go the right way. This missed our marks. A search with twice the effort, from another seed, found a lower form, by over 0.02 J/m², in 3 of 34 films with an ending or moved ions that keep their phase. The largest gain was 0.09 J/m², or 8% of their mean surface energy. The records give the forms so found, but a film with no such start may have missed as much. One-shot gaps are wider than self-consistent ones by 10% in TiO2, 32% in CeO2, and within 5% of them in our other compounds that had both."], "members": [{"member": "n = 1", "r²SCAN+rVV10": 6.77, "one-shot HSE06": 7.55}, {"member": "n = 2", "r²SCAN+rVV10": 7.67, "one-shot HSE06": 8.45}], "agreement": {"margin": 0.05, "one-shot HSE06 against r²SCAN+rVV10": {"on_each_member's_sign": {"agree": 2, "disagree": 0}, "on_each_pair's_order": {"agree": 1, "disagree": 0}, "mean_difference": 0.78, "mean_absolute_difference_as_percent_of_the_mean_size": 10.8, "mean_absolute_difference_in_changes_between_members_as_percent_of_their_mean_size": 0.0}}}, {"quantity": "the energy of the change from the bare film, against free HF and H2O at 0 K, in eV for each (O replaced by 2 F)", "methods_and_checks": ["Single points, in VASP unless another code is named, on r²SCAN+rVV10 structures that the learned potential PET-MAD searched, at 0 K with static nuclei. One-shot HSE06 is HSE06's energy and levels on r²SCAN+rVV10's orbitals, without self-consistency. It hasn't been checked against measurements. A search with twice the effort, from another seed, found a lower form, by over 0.02 J/m², in 3 of 34 films with an ending or moved ions that keep their phase. The largest gain was 0.09 J/m², or 8% of their mean surface energy. The records give the forms so found, but a film with no such start may have missed as much."], "members": [{"member": "n = 1", "r²SCAN+rVV10": -3.734, "r²SCAN": -3.703, "PBEsol": -3.354, "LDA": -3.627, "one-shot HSE06": -3.593}, {"member": "n = 2", "r²SCAN+rVV10": -3.836, "r²SCAN": -3.799, "PBEsol": -3.449, "LDA": -3.712, "one-shot HSE06": -3.663}], "agreement": {"margin": 0.03, "all methods": {"on_each_member's_sign": {"agree": 2, "disagree": 0}, "on_each_pair's_order": {"agree": 1, "disagree": 0}}, "r²SCAN against r²SCAN+rVV10": {"on_each_member's_sign": {"agree": 2, "disagree": 0}, "on_each_pair's_order": {"agree": 1, "disagree": 0}, "mean_difference": 0.034, "mean_absolute_difference_as_percent_of_the_mean_size": 0.9, "mean_absolute_difference_in_changes_between_members_as_percent_of_their_mean_size": 5.9}, "PBEsol against r²SCAN+rVV10": {"on_each_member's_sign": {"agree": 2, "disagree": 0}, "on_each_pair's_order": {"agree": 1, "disagree": 0}, "mean_difference": 0.383, "mean_absolute_difference_as_percent_of_the_mean_size": 10.1, "mean_absolute_difference_in_changes_between_members_as_percent_of_their_mean_size": 6.9}, "LDA against r²SCAN+rVV10": {"on_each_member's_sign": {"agree": 2, "disagree": 0}, "on_each_pair's_order": {"agree": 1, "disagree": 0}, "mean_difference": 0.115, "mean_absolute_difference_as_percent_of_the_mean_size": 3.1, "mean_absolute_difference_in_changes_between_members_as_percent_of_their_mean_size": 16.7}, "one-shot HSE06 against r²SCAN+rVV10": {"on_each_member's_sign": {"agree": 2, "disagree": 0}, "on_each_pair's_order": {"agree": 1, "disagree": 0}, "mean_difference": 0.157, "mean_absolute_difference_as_percent_of_the_mean_size": 4.1, "mean_absolute_difference_in_changes_between_members_as_percent_of_their_mean_size": 31.4}}}, {"quantity": "the mean surface stress, in N/m", "methods_and_checks": ["Single points, in VASP unless another code is named, on r²SCAN+rVV10 structures that the learned potential PET-MAD searched, at 0 K with static nuclei. One-shot HSE06 is HSE06's energy and levels on r²SCAN+rVV10's orbitals, without self-consistency. It hasn't been checked against measurements. A search with twice the effort, from another seed, found a lower form, by over 0.02 J/m², in 3 of 34 films with an ending or moved ions that keep their phase. The largest gain was 0.09 J/m², or 8% of their mean surface energy. The records give the forms so found, but a film with no such start may have missed as much."], "members": [{"member": "n = 1", "r²SCAN+rVV10": -0.29}, {"member": "n = 2", "r²SCAN+rVV10": -0.71}]}]}